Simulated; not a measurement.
{"formula": "Ba2TiTaO6", "space_group": "Immm", "property": "effective masses", "method": {"name": "r²SCAN+U without spin–orbit coupling or phonons, as the bare bands' conductivity masses, averaged over each edge's carriers at 300 K", "program": "The DFT code and BoltzTraP2 26.3.1"}, "notes": ["A carrier's mass is the harmonic mean over directions.", "The distance to the next band is the least at one k-point, among the states within 0.1 eV of the edge.", "Spin–orbit coupling on its heavy atoms can change the masses markedly.", "The moments are held in their order, which a real crystal may have lost at 300 K. Another order, even of nearly the same energy, can halve or double a heavy mass.", "These masses can depend strongly on the U, and with the same U two codes differed by a quarter in one of our tests. Real carriers in such a crystal may hop as small polarons, which are left out.", "The remaining notes are on the crystal's structure and ground state.", "r²SCAN+U can choose the wrong magnetic order, or give one to a crystal that really has none.", "A U can give moments to a compound with one d electron that really has none, as it does the metal SrVO₃, and VO₂, whose ions really pair.", "With a U, an order of the d orbitals can distort a crystal far more than it really does."], "caution": "Some of these results are doubtful; see the notes after them.", "values": {"electron_mass_mₑ": 0.66, "electron_masses_by_direction_mₑ": {"along a": 0.44, "along b": 0.45, "along c": 20}, "electron_density_of_states_mass_mₑ": 1.3, "effective_density_of_conduction_states_at_300_K_per_cm3": 3.6e+19, "distance_to_the_next_conduction_band_of_its_spin_eV": 0.05, "hole_mass_mₑ": 3.3, "hole_masses_by_direction_mₑ": {"along c": 2.2, "along b": 3.9, "along a": 5.2}, "hole_density_of_states_mass_mₑ": 4.7, "effective_density_of_valence_states_at_300_K_per_cm3": 2.5e+20, "distance_to_the_next_valence_band_of_its_spin_eV": 2.68}, "structure": {"cell": {"a": 5.701, "b": 5.788, "c": 8.22}, "sites": [["Ba", "4i", 0, 0, 0.2483], ["Ti", "2b", 0, 0.5, 0.5], ["Ta", "2d", 0.5, 0, 0.5], ["O", "4j", 0.5, 0, 0.2569], ["O", "8n", 0.2481, 0.255, 0]], "relaxed_in": "r²SCAN+U (U = 1.4 eV on Ti)", "starting_structure": "a calculated one from the Open Quantum Materials Database"}, "ground_state": {"method": "r²SCAN+U", "program": "dft", "energy_above_hull_meV_per_atom": 0, "magnetic_order": "antiferromagnetic"}, "notes_on_the_results": {"notes": ["The gap of these bands, 0.55 eV, is well under HSE06's, 1.29, but HSE06 can overstate the gaps of such compounds, so either may be the nearer.", "The real crystal may be a metal, without these band edges.", "The magnetic cell is twice as large as the crystal's primitive cell. That folds the bands, so the next band can be the same one, brought from another wavevector.", "The remaining notes are on the crystal's structure and ground state.", "The crystal's relaxation began in space group Fm-3m with 10 atoms in the primitive cell, and didn't keep that symmetry.", "Against the structure on which the magnetic orders were first compared, the lowest one's relaxation strains the crystal by up to 1.1%."], "on_the_method": {"known_error": "We have no test on magnets or on bands as narrow as its holes', whose masses depend strongly on the functional and the U, and whose real carriers often hop as small polarons."}}, "run_times": {"this_property": ["r²SCAN+U single point with band energies, 6 runs (20 atoms, 150 k-points, spin-polarised): from 27 s (bands at 63 k-points) to 70 s (bands at 320 k-points) on 16 vCPUs (AMD EPYC), summing to 5.1 min.", "BoltzTraP2, band interpolation and Boltzmann transport (20 atoms, 8 bands, 687 irreducible k-points): 28 s on 4 vCPUs (AMD EPYC).", "Together these used 83 vCPU-minutes."]}}